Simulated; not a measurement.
{"material": "amorphous Si₇₉Al₂₁ oxynitride with 70% N", "nominal_atomic_percent": {"Al": 8.74, "N": 40.88, "O": 17.52, "Si": 32.87}, "how_its_cells_were_made": "The learned potential PET-MAD-S 1.6 cooled 6 melts of about 100 atoms (starting temperature 3700 to 4300 K) at 81 to 94 K/ps, with its pressure corrected to DFT's, to 45% of their starting temperature, and then to 300 K in a few ps. VASP, in r²SCAN+rVV10 without spin, then relaxed each glass's atoms and volume at 0 K. Springs kept the hot anions from pairing. So fast a quench leaves more disorder than a real glass has, and the composition may really crystallise or unmix.", "cell": "Number 6 of 6. One cell's values scatter about the glass's.", "atoms_in_the_cell": {"Al": 9, "N": 41, "O": 18, "Si": 33}, "structure": {"method": "A learned potential's quench, last relaxed in r²SCAN+rVV10 by our DFT code.", "cubic_cell_side_angstrom": 10.632, "positions_angstrom": {"Al": [[8.98, 9.69, 0.74], [2.41, 6.77, 4.86], [8.7, 2.53, 3.76], [5.66, 5.83, 10.21], [1.53, 6.49, 2.05], [7.29, 8.18, 5.02], [9.25, 1.31, 9.07], [7.95, 5.09, 5.25], [2.44, 2.83, 7.98]], "N": [[8.81, 6.79, 5.35], [8.73, 4.07, 6.51], [4.48, 9.55, 1.52], [6.3, 0.47, 1.23], [4.42, 4.61, 0.05], [7.66, 7.29, 7.77], [2.19, 3.5, 3.64], [9.04, 6.63, 2.57], [6.22, 8.9, 9.75], [3.89, 5.72, 4.19], [10.19, 2.35, 4.78], [6.56, 7.13, 3.63], [6.68, 3.02, 0.56], [4.04, 1.91, 1.0], [2.42, 5.9, 9.31], [8.03, 9.78, 5.53], [3.53, 8.4, 9.94], [3.7, 4.28, 7.41], [4.74, 3.13, 5.08], [5.58, 7.7, 5.87], [5.69, 0.7, 6.14], [2.33, 3.03, 9.77], [2.15, 0.04, 0.37], [1.13, 2.06, 1.36], [2.95, 6.93, 6.66], [1.95, 10.57, 3.08], [1.84, 4.89, 1.2], [5.01, 6.72, 8.46], [8.58, 3.01, 9.16], [10.3, 5.82, 7.83], [1.89, 7.85, 0.98], [0.55, 2.79, 7.35], [9.99, 8.56, 7.11], [7.55, 8.81, 1.56], [8.54, 1.42, 7.11], [3.18, 8.56, 4.76], [9.12, 8.72, 9.77], [4.28, 9.39, 7.48], [6.14, 5.32, 5.99], [10.48, 4.08, 2.89], [0.95, 6.68, 3.75]], "O": [[3.13, 0.42, 5.59], [4.87, 3.77, 2.6], [7.26, 1.76, 4.69], [8.45, 0.69, 10.56], [8.81, 4.58, 0.84], [7.06, 5.13, 9.45], [6.3, 3.11, 7.42], [4.91, 0.92, 3.48], [8.49, 1.84, 2.23], [6.49, 6.47, 1.0], [0.64, 4.72, 5.6], [1.08, 8.33, 9.03], [10.49, 0.13, 8.8], [3.54, 1.45, 7.86], [10.09, 8.79, 4.31], [10.32, 10.2, 1.64], [8.07, 4.29, 3.62], [0.07, 0.15, 6.02]], "Si": [[1.07, 0.36, 1.75], [9.74, 9.51, 5.73], [10.4, 4.4, 7.0], [1.29, 3.56, 2.08], [0.62, 3.64, 4.4], [6.19, 6.65, 7.18], [9.12, 4.91, 2.38], [3.93, 8.26, 6.24], [2.67, 10.08, 4.39], [5.13, 3.9, 6.57], [2.09, 7.47, 9.92], [2.99, 9.21, 0.72], [10.29, 1.7, 6.34], [7.93, 3.07, 7.58], [7.4, 0.62, 6.03], [5.53, 1.69, 4.74], [7.5, 1.58, 1.01], [7.39, 7.21, 2.12], [2.73, 4.58, 10.39], [10.4, 9.15, 8.66], [5.02, 3.35, 1.0], [3.38, 5.87, 7.89], [9.37, 6.95, 7.08], [4.74, 0.62, 1.87], [3.83, 4.02, 3.84], [4.75, 8.5, 8.88], [2.47, 1.75, 0.26], [6.13, 9.46, 0.87], [7.81, 4.0, 10.3], [7.68, 8.24, 9.17], [5.38, 6.41, 4.61], [9.99, 7.19, 3.97], [4.16, 0.36, 6.89]]}}, "density": {"method": "The volume that VASP's r²SCAN+rVV10 gave after the learned potential's quench.", "known_error": "It was 4% from the measured density (root mean square) in 45 oxide glasses and dense films.", "g_per_cm3": 2.81}, "thermal_conductivity": {"method": "Calculated by the harmonic theory of Allen and Feldman, in r²SCAN+rVV10 without spin, by our plane-wave PAW DFT code. That relaxed the cell's atoms again at its volume, to 0.003 eV/Å, and found its force constants by perturbation theory, at 500 eV and Γ. They were interpolated to 4×4×4 wavevectors, with the long-ranged forces of the Born charges. A mode's diffusivity sums its couplings to the others by the heat flux, and we gave that sum's delta function a Gaussian's standard deviation of 1.7 meV, which is four spacings of the lower half of the modes. The modes have Bose–Einstein statistics, and the structure is frozen at every temperature. Anharmonicity, the long free paths of sound waves, any electrons' heat and a film's interfaces are left out.", "known_error": "It usually reads low, and it failed its check on films. For about 55 bulk oxide glasses at room temperature, it gave a median 0.8 of the measured value, and 0.65 to 1.1 for eight in ten. About a quarter of those were measured as diffusivities, which we multiplied by our own heat capacities. For 19 oxide and nitride films the median was 0.8 too, but that range was 0.5 to 1.6, and it predicted the changes between one laboratory's films no better than assuming none. In–Zn and In–Ga–Zn oxides read 0.45 to 0.75, and no oxide of Hf or Zr could be checked. Other temperatures are nearly unchecked, and the cold values can be much lower still, as Si₃N₄'s was at 100 K.", "cautions": ["Some of these results are doubtful; see the notes after them."], "at_300_k_w_per_m_k": 1.17, "along_x_y_and_z_at_300_k_w_per_m_k": [1.07, 1.25, 1.17], "by_temperature_w_per_m_k": {"100 K": 0.448, "150 K": 0.711, "200 K": 0.909, "250 K": 1.06, "300 K": 1.17, "400 K": 1.31, "500 K": 1.41, "600 K": 1.46}, "notes_on_the_results": {"cautions": ["In this cell, halving or doubling the Gaussian changes the value at 100 K by 13%."]}}, "dielectric_response": {"method": "Perturbation theory in r²SCAN+rVV10 by our DFT code, on a shifted 2×2×2 mesh, with the ions' part from the harmonic modes at Γ. One soft mode can dominate that part in a cell.", "known_error": "These weren't themselves checked against measurements. In 356 oxide cells both constants were a median 2% above those of a method in VASP, whose static constant erred by about 25% against measured oxides. That one was 1.6 to 1.8 times too high for five of nine films with much La or Zr, and only 0.4 to 0.6 of the four highest measured constants, those of Nb₂O₅, SrTa₂O₆, LaLuO₃ and a bismuth borate.", "electronic_dielectric_constant": 3.47, "static_dielectric_constant": 7.12, "mean_born_charges_e": {"Al": 2.81, "N": -2.29, "O": -1.96, "Si": 3.16}}, "run_times": ["r²SCAN+rVV10 relaxation, perturbation theory with a field and Allen–Feldman sums in our DFT code (101 atoms): 261 s on 16 vCPUs (AMD EPYC)."]}